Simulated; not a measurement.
{"formula": "AsSe2", "space_group": "C2/m", "property": "band gap", "method": {"name": "HSE06, without phonons or spin–orbit coupling, but for the values that name the coupling", "program": "dft", "known_error": "In our tests on 150 semiconductors to which it gave 1 to 4 eV, HSE06 missed the measured gap by 0.3 eV on average, and was up to about 1 eV too narrow in ionic ones."}, "notes": ["HSE06's band edges were sought on its k-mesh, at points where the ground state's bands lie at or near their edges, and where its own levels pointed to a narrower gap. So a place that symmetry doesn't fix is usually taken from those bands, and is only rough.", "Coordinates of k are in the reciprocal axes of the conventional cell."], "caution": "The crystal's structure or ground state is in some doubt; see the notes after the results.", "structure": {"cell": {"a": 15.691, "b": 3.849, "c": 12.05, "beta": 124.97}, "sites": [["As", "4i", 0.1293, 0, 0.4377], ["As", "4i", 0.1836, 0, 0.0597], ["Se", "4i", 0.1675, 0, 0.8498], ["Se", "4i", 0.2973, 0, 0.6496], ["Se", "4i", 0.4084, 0, 0.4375], ["Se", "4i", 0.467, 0, 0.0671]], "relaxed_in": "r²SCAN+rVV10", "starting_structure": "a guess, made by putting other elements into another crystal's structure, and relaxing or resizing it with learned potentials"}, "values": {"band_gap_eV": 1.08, "gap_type": "indirect", "valence_top_at": "near k = (1, 0.22, 0)", "conduction_bottom_at": "near k = (0.58, 0, −0.58)", "least_direct_gap_eV": 1.15, "least_direct_gap_at": "near k = (0.92, 0.23, −0.48)", "band_gap_with_spin_orbit_eV": 1.07}, "ground_state": {"method": "r²SCAN+rVV10", "program": "dft", "energy_above_hull_meV_per_atom": 37, "band_gap_eV": 0.72, "magnetic_order": "none"}, "notes_on_the_results": {"notes": ["The gap with spin–orbit coupling is HSE06's, less the 0.01 eV that the coupling takes from the gap in r²SCAN on this structure.", "The remaining notes are on the crystal's structure and ground state.", "Another structure of this formula, one from Alexandria in space group C2, lies 22 meV per atom below the crystal."]}, "run_times": {"this_property": ["HSE06 single point with band energies (12 atoms, 54 k-points, bands at 9 k-points): 52 s on 16 vCPUs (AMD EPYC).", "r²SCAN single point, 2 runs (12 atoms): 8 s (36 k-points) and 14 s (120 k-points) on 4 vCPUs (AMD EPYC).", "r²SCAN single point with band energies, 2 runs (12 atoms, 80 k-points): 11 s (bands at 61 k-points) and 14 s (bands at 149 k-points) on 16 vCPUs (AMD EPYC).", "r²SCAN single point with band energies, 2 runs (12 atoms, 80 k-points): 11 s (bands at 15 k-points) and 13 s (bands at 30 k-points) on 4 vCPUs (AMD EPYC).", "r²SCAN+SOC single point with band energies (12 atoms, 54 k-points, with a search for the band edges over many further k-points): 22 s on 16 vCPUs (AMD EPYC).", "Together these used 29 vCPU-minutes.", "Of these, the runs added for a study of the band edges with spin–orbit coupling (methods run: r²SCAN, r²SCAN+SOC) used 16 vCPU-minutes.", "A calculation may also rest on runs that weren't added for it."]}}